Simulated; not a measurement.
{"title": "A matched pair for the selective deposition of Mo: MoO₂Cl₂, with aniline as the inhibitor, on oxidised Mo and on HfO₂", "precursor": "MoO₂Cl₂ [dichlorodioxomolybdenum]", "inhibitor": "aniline", "co-reactant": "H₂ [hydrogen]", "series": ["Selective deposition: MoO₂Cl₂ [dichlorodioxomolybdenum], after aniline, on two surfaces. The first is each member in turn, and the second is amorphous HfO₂ with 6.7 OH per nm²", "Selective deposition: MoO₂Cl₂ [dichlorodioxomolybdenum], after each inhibitor, on two surfaces. The first is amorphous MoO₃ with 4.1 OH per nm² (a model of molybdenum's native oxide), and the second is amorphous HfO₂ with 6.7 OH per nm²"], "method": "Plane-wave PAW DFT, on periodic slabs. Learned potentials quenched any glass and proposed the poses and paths, and r²SCAN+rVV10 refined the lowest, so it gives the structures, bond lengths and charges. The other functionals' energies are single points on those structures, with hybrids only where the slab has a gap. A lower pose or path may exist, and only a few sorts of first reaction were searched. On a layer those were up to three sorts at what is left of the surface, and one attack on the inhibitor.", "known_errors": "Such calculations failed our test of whether they predict a measured selectivity. A kinetic rule, which we fixed beforehand, turned their energies into a call of growth on one surface, on the other, or with no selectivity. It was right for 22 of 50 published cases (44%), where always saying “no selectivity” is right for 25. Of the 25 selective cases it got 6 and had 3 backwards, and it called 9 of the other 25 selective. Where all the functionals agreed it was right for 19 of 38. On 24 further cases it got 11, as does that same guess. This tests the slabs, the energies and that rule together, and says nothing of any one energy's accuracy. The simpler comparisons of rates that are given here weren't tested themselves, and neither they nor the methods' agreement should be read as a forecast of whether or where a film grows. Each surface is one small, ideal patch, which is taken to stay as it is. A rate is that of the most reactive site that was found, however scarce, so a face with few such sites can seem as reactive as one with many. Steps, grain boundaries, dirt, later reactions, the precursor's decomposition in the gas and the growth of nuclei are left out, so a ratio of first steps' rates isn't a film's selectivity. This method's transition states missed our check against measurements: r²SCAN+rVV10 put 18 of 19, mostly of small molecules on silicon and metals, lower against the gas than experiments do, and was off by 0.38 eV on average (76% of their mean size, or 3.7 decades in a rate at 250 °C), and rev-vdW-DF2 by 0.30 eV (59%). A second check judged r²SCAN+rVV10's mean errors by pass marks that we fixed beforehand. Its measurements are mostly of small molecules, and its desorptions mostly of weakly bound ones, near 200 K. The 55 free-energy barriers to desorption from metals were 22% off, mostly too high, which passes, but is no better than guessing one value for all (rev-vdW-DF2 was 30% off, mostly too low, and misses). Without Au and Ag r²SCAN+rVV10's error is 32%, which would miss. The 31 on bare oxides and graphite were 18% off, which passes (rev-vdW-DF2 was 29% off, and misses). The 20 prefactors of desorption were 1.5 decades off, mostly too high, which only just passes, but is no better than guessing one value for all. The 16 free-energy barriers to a first reaction on metals were 26% off, mostly too low, which misses (rev-vdW-DF2 was 26% off, mostly too low, and misses). The 14 free-energy barriers to a layer's decomposition on metals were 51% off, mostly too high, which misses, and is no better than guessing one value for all (rev-vdW-DF2 was 50% off, and misses). The worst was four times too high, in a perfect layer that left its fragments no free site, and 3 more layers gave no value. The 10 chances that a precursor reacts at a collision were 4.2 decades off, too high in 8, which misses, and is no better than guessing one value for all (rev-vdW-DF2 was 4.0 decades off, too high in 8, and misses). About half of those references are our estimates from the dose that saturates a face, whereas the calculation is for its best site. The 12 chances that H₂ or CH₄ reacts at a collision with a metal were 1.6 decades off, too high in 12, which passes (rev-vdW-DF2 was 1.0 decades off, too high in 10, and passes). The 43 full layers' densities were 27% off, which misses. On metals the outcome was right for 42 of 43 molecules that react on heating, and 18 of 27 that leave whole, which misses. Another 5 of its slowest cases hadn't ended. No rate was checked for a precursor of Mo, Ru or Hf, on a native oxide, or for any precursor on a layer.", "definitions": "Energies are electronic ones, in eV, with no zero-point term. A binding energy, a top and a reaction energy count from the surface and the molecule apart, and are negative where they lie lower. A reaction's top is its highest saddle, or what stands in for one, and its products may lie higher still. Its barrier is that top above the whole molecule's bound state, as it's given. No barrier was searched between that state and the gas or a path's start, so the desorption barrier is taken as the binding's size. A reaction's values are those of the site where its path was followed, and its product may lie lower at another. A table of the fastest reaction's rates takes each method's own fastest at each temperature. But on a layer each reaction's way in from the gas was followed too, and gives the top where it's the harder step. A layer's loss counts from the intact layer, with any co-reactant apart. It's that of one of the better-held molecules, so a weaker one may go sooner, and the last ones later. A method that has no value for it is given r²SCAN+rVV10's in the fates. Those and the uptakes are a freshly dosed layer's, before any co-reactant. A star marks what is bound to the surface, and ·H a molecule or ligand that has taken up a hydrogen.", "rates": {"about": "Rates are by transition-state theory, from each named method's energies on r²SCAN+rVV10's structures, with a value for each temperature. The spread is the range of the methods' logarithms. rev-vdW-DF2 and optB88-vdW are close kin, so their agreement shows little. Gases are ideal, with their translation, rigid rotation, symmetry number and spin. Calculated vibrations are r²SCAN+rVV10's harmonic ones, of the whole molecule and of the surface's light atoms that it engages. A small imaginary one counts as real, and any under 50 cm⁻¹ is raised to that. Vibrations from the clean face are r²SCAN+rVV10's harmonic ones for the same sort of state without the inhibitor, so they leave out any entropy that crowding takes. Estimated vibrations come from a rule of ours, which turns a gas's rigid motions into soft vibrations and is fitted to calculated ones, so their prefactors are only typical ones. On 919 calculated states, most of them outside that fit, it misses the free energy's thermal part by 12% on average (about 13-fold in a rate at 280 °C), and by far more with bulky ligands, so it's shifted to match a like calculated state where there is one. Every site is taken to cover 0.2 nm², to match the calculated one, to ignore its neighbours and to trap each molecule that strikes it while it's empty. Desorption follows from that by detailed balance. “At once” marks a constant over kT/h, about 10¹³ s⁻¹, where this theory fails and no spread is given. A reaction's rate is how fast an unreacted site is converted for good, if that were its only reaction. A product can fall back until its by-product leaves, or until a further step uses it up, which is assumed to take a second. Only the time that a site spends unreacted is counted, so a rate can exceed that step's. A reaction with no barrier, whose product lies below the bound molecule, is taken straight from the gas, with no wait as that molecule, so its rate is an upper limit. A layer's group that leaves as a molecule counts as lost only once it's in the gas. The rate includes the wait for a molecule, so it can't exceed the collisions, and methods that all reach that limit may still differ on the barrier. Tunnelling, other conformers and a weakly bound molecule's free gliding are left out, so the spread isn't the whole error. These are single steps on an ideal face, and not rates of growth.", "celsius": [250, 400, 550], "pressures_Pa": {"precursor": 10, "inhibitor": 100, "co-reactant": 100}}, "surfaces": {"oxidised Mo": {"is": "amorphous MoO₃ with 4.1 OH per nm² (a model of molybdenum's native oxide)", "note": "This is one patch of 1.5 nm² of one glass, whose sites differ from each other and from other patches'. It has a hollow about 5 Å deep. All of its Mo is Mo(VI), where a real native oxide has lower oxides and the metal beneath it, which can take or give electrons.", "slab's_band_edges_from_the_vacuum_eV": {"r²SCAN+rVV10": {"highest_filled": -8.36, "lowest_empty": -6.07}, "HSE06-D3(BJ)": {"highest_filled": -9.15, "lowest_empty": -5.84}}}, "HfO₂": {"is": "amorphous HfO₂ with 6.7 OH per nm²", "note": "This is one patch of 1.2 nm² of one glass, whose sites differ from each other and from other patches'.", "slab's_band_edges_from_the_vacuum_eV": {"r²SCAN+rVV10": {"highest_filled": -5.69, "lowest_empty": -1.4}, "HSE06-D3(BJ)": {"highest_filled": -6.39, "lowest_empty": -1.07}}}}, "precursor_on_the_clean_surfaces": {"oxidised Mo": {"cell": "1.46 nm², 105 atoms before the gas, 1×1 k-points and 540 eV", "doubts": ["Some of these results are doubtful; see the notes after them."], "whole_molecule": {"held_by": "1 bond between its Mo and the face's O and 2 hydrogen bonds between its O and the face's H", "shortest_distances_Å": {"its Mo to the face's O": 2.22, "its O to the face's H": 1.77}, "its_most_stretched_bond": "Mo–O, by 4%", "bader_charge_of_the_bound_molecule_e": -0.01, "binding_energy_eV": {"r²SCAN+rVV10": -0.94, "rev-vdW-DF2": -0.75, "optB88-vdW": -0.94, "HSE06-D3(BJ)": -0.81, "ωB97M-V": -0.69, "spread": "0.25 eV (27%)"}, "vibrations": "calculated", "desorption": {"log10_prefactor_per_second_at_400_C": 17.4, "log10_rate_constant_per_second": {"r²SCAN+rVV10": [9.6, 11.3, 12.4], "rev-vdW-DF2": [11.4, 12.7, "at once"], "optB88-vdW": [9.5, 11.3, 12.4], "HSE06-D3(BJ)": [10.8, 12.3, 13.2], "ωB97M-V": [12.0, "at once", "at once"], "spread": [null, null]}}}, "fastest_reaction_by_r²SCAN+rVV10_at_400_C": {"equation": "O–H* + MoO₂Cl₂ → O–MoO₂Cl* + HCl", "doubts": ["Some of these results are doubtful; see the notes after them."], "sort": "exchange of its Cl with the face's O–H", "lengths_at_its_top_Å": {"O–H, parting": 1.4, "H–Cl, forming": 1.43, "Mo–O, forming": 1.93}, "reaction_energy_with_the_by_product_in_the_gas_eV": {"r²SCAN+rVV10": 0.02, "rev-vdW-DF2": 0.11, "optB88-vdW": -0.05, "HSE06-D3(BJ)": -0.19, "ωB97M-V": -0.05, "spread": "0.30 eV"}, "vibrations": "calculated and estimated", "log10_prefactor_per_second_at_400_C": 13.3, "notes_on_the_results": {"doubts": ["A constrained structure stands in for its transition state, so its rate is rough."]}}, "other_reactions": [{"equation": "MoO₂Cl₂ → MoO₂Cl* + Cl*", "doubts": ["Its top is the highest structure on the lowest way through all that DFT's search calculated, and may be no true saddle."], "r²SCAN+rVV10": {"reaction_energy_eV": -0.61}, "notes_on_the_results": {"doubts": ["At 400 °C its product mostly falls back."]}}, {"equation": "O–H* + MoO₂Cl₂ → O–MoOCl₂(OH)*", "no_result": "DFT followed it, but its top, its product or its rate was unsound, so its values are left out. As calculated it wasn't clearly faster than those that are given, though it might be."}], "notes_on_the_results": {"doubts": ["D3's coefficients for Mo switch near these structures, by a step of about 0.18 eV for each such atom, so HSE06-D3(BJ)'s values are less sure."]}}, "HfO₂": {"cell": "1.19 nm², 105 atoms before the gas, 1×1 k-points and 540 eV", "doubts": ["Some of these results are doubtful; see the notes after them."], "whole_molecule": {"held_by": "2 bonds between its Mo and the face's O, 1 bond between its O and the face's Hf, 1 hydrogen bond between its Cl and the face's H and 1 hydrogen bond between its O and the face's H", "shortest_distances_Å": {"its Mo to the face's O": 2.07, "its O to the face's Hf": 2.21, "its Cl to the face's H": 2.14}, "its_most_stretched_bond": "Mo–Cl, by 9%", "bader_charge_of_the_bound_molecule_e": -0.22, "binding_energy_eV": {"r²SCAN+rVV10": -1.92, "HSE06-D3(BJ)": -1.88, "ωB97M-V": -1.86}, "vibrations": "calculated", "desorption": {"log10_prefactor_per_second_at_400_C": 18.1, "log10_rate_constant_per_second": {"r²SCAN+rVV10": [0.8, 4.7, 7.1], "rev-vdW-DF2": [4.8, 7.8, 9.7], "optB88-vdW": [3.0, 6.4, 8.5], "HSE06-D3(BJ)": [5.0, 7.4], "ωB97M-V": [1.4, 7.5]}}}, "fastest_reaction_by_r²SCAN+rVV10_at_400_C": {"equation": "O–H* + MoO₂Cl₂ → O–MoO₂Cl* + HCl", "doubts": ["Some of these results are doubtful; see the notes after them."], "sort": "exchange of its Cl with the face's O–H", "lengths_at_its_top_Å": {"O–H, parting": 1.37, "H–Cl, forming": 1.44, "Mo–O, forming": 1.89}, "reaction_energy_with_the_by_product_in_the_gas_eV": {"r²SCAN+rVV10": -1.02, "rev-vdW-DF2": -0.77, "optB88-vdW": -0.89, "HSE06-D3(BJ)": -1.1, "ωB97M-V": -1.01, "spread": "0.33 eV (32%)"}, "the_same_with_the_product_settled_to_a_lower_form_which_the_rates_do_not_use_eV": {"r²SCAN+rVV10": -1.22, "rev-vdW-DF2": -0.93, "optB88-vdW": -1.05, "HSE06-D3(BJ)": -1.31, "ωB97M-V": -1.21, "spread": "0.38 eV (31%)"}, "desorption_barrier_of_the_by_product_eV": {"r²SCAN+rVV10": 0.36, "rev-vdW-DF2": 0.33, "optB88-vdW": 0.36, "HSE06-D3(BJ)": 0.38, "ωB97M-V": 0.28, "spread": "0.10 eV (28%)"}, "vibrations": "calculated", "log10_prefactor_per_second_at_400_C": 12.4, "notes_on_the_results": {"doubts": ["An approximate top stands in for its transition state, so its rate is rough.", "Its top is a saddle that a separate search of ours found, and wasn't converged again here."]}}, "other_reactions": [{"equation": "MoO₂Cl₂ → MoO₂Cl* + Cl*", "doubts": ["Some of these results are doubtful; see the notes after them."], "r²SCAN+rVV10": {"reaction_energy_eV": -1.87}, "notes_on_the_results": {"doubts": ["At 400 °C its product mostly falls back.", "One of its bonds parts where no saddle was located, so its saddle is that of another stage.", "Its saddle is very loose, or another motion's."]}}, {"equation": "O–H* + MoO₂Cl₂ → O–MoOCl₂(OH)*", "doubts": ["Some of these results are doubtful; see the notes after them."], "r²SCAN+rVV10": {"reaction_energy_eV": -1.96}, "notes_on_the_results": {"doubts": ["At 400 °C its product mostly falls back.", "Its reaction energy is that of a lower form of the product, to which no way was calculated."]}}], "notes_on_the_results": {"doubts": ["D3's coefficients for Mo switch near these structures, by a step of about 0.09 eV for each such atom, so HSE06-D3(BJ)'s values are less sure."]}}}, "inhibitor_on_the_clean_surfaces": {"oxidised Mo": {"cell": "1.46 nm², 105 atoms before the gas, 1×1 k-points and 540 eV", "doubts": ["Some of these results are doubtful; see the notes after them."], "whole_molecule": {"held_by": "its charge, as an ion, with 3 hydrogen bonds between its H and the face's O", "shortest_distances_Å": {"its H to the face's O": 1.95}, "bader_charge_of_the_bound_molecule_e": 0.94, "binding_energy_eV": {"r²SCAN+rVV10": -1.13, "rev-vdW-DF2": -0.85, "optB88-vdW": -1.13, "HSE06-D3(BJ)": -1.36, "spread": "0.51 eV (45%)"}, "vibrations": "calculated", "desorption": {"log10_prefactor_per_second_at_400_C": 16.3, "log10_rate_constant_per_second": {"r²SCAN+rVV10": [6.7, 8.9, 10.2], "rev-vdW-DF2": [9.4, 11.0, 11.9], "optB88-vdW": [6.7, 8.9, 10.2], "HSE06-D3(BJ)": [4.5, 7.2, 8.8], "spread": [4.9, 3.8, 3.1]}}}, "fastest_reaction_by_r²SCAN+rVV10_at_400_C": {"equation": "OH* + aniline → NHPh* + H₂O", "sort": "condensation of its N–H with the face's O–H group", "lengths_at_its_top_Å": {"N–H, parting": 1.33, "H–O, forming": 1.17, "Mo–N, forming": 2.19}, "reaction_energy_with_the_by_product_in_the_gas_eV": {"r²SCAN+rVV10": -0.11, "rev-vdW-DF2": -0.11, "optB88-vdW": -0.19, "HSE06-D3(BJ)": -0.25, "spread": "0.14 eV (127%)"}, "vibrations": "calculated and estimated", "log10_prefactor_per_second_at_400_C": 11.9}, "other_reactions": [{"equation": "aniline → C₆H₇N(H)*, with what it took from the face in brackets", "r²SCAN+rVV10": {"reaction_energy_eV": -1.18}, "notes_on_the_results": {"doubts": ["No barrier was found.", "At 400 °C its product mostly falls back."]}}, {"equation": "aniline → NHPh* + H*, by N–H scission", "doubts": ["Some of these results are doubtful; see the notes after them."], "r²SCAN+rVV10": {"reaction_energy_eV": -0.55}, "notes_on_the_results": {"doubts": ["At 400 °C its product mostly falls back.", "The total spin changes on its way, and that crossing wasn't calculated."]}}], "notes_on_the_results": {"doubts": ["In r²SCAN+rVV10 both the bound molecule and the face have gained spin, so an electron has probably moved between them, and the binding includes that.", "The bound molecule is an ion, with a Bader charge of +0.9 e and no bond to the face.", "D3's coefficients for Mo switch near these structures, by a step of about 0.18 eV for each such atom, so HSE06-D3(BJ)'s values are less sure."]}}, "HfO₂": {"cell": "1.19 nm², 105 atoms before the gas, 1×1 k-points and 540 eV", "whole_molecule": {"held_by": "1 bond between its N and the face's Hf and 1 hydrogen bond between its H and the face's O", "shortest_distances_Å": {"its N to the face's Hf": 2.45, "its H to the face's O": 1.93}, "bader_charge_of_the_bound_molecule_e": 0.05, "binding_energy_eV": {"r²SCAN+rVV10": -1.4, "rev-vdW-DF2": -1.18, "optB88-vdW": -1.42, "HSE06-D3(BJ)": -1.54}, "vibrations": "calculated", "desorption": {"log10_prefactor_per_second_at_400_C": 18.1, "log10_rate_constant_per_second": {"r²SCAN+rVV10": [6.0, 8.7, 10.4], "rev-vdW-DF2": [8.1, 10.3, 11.7], "optB88-vdW": [5.8, 8.6, 10.3], "HSE06-D3(BJ)": [4.7, 7.7, 9.6], "ωB97M-V": [8.0, 9.8]}}}, "fastest_reaction_by_r²SCAN+rVV10_at_400_C": {"equation": "OH* + aniline → NHPh* + H₂O", "sort": "condensation of its N–H with the face's O–H group", "lengths_at_its_top_Å": {"N–H, parting": 1.44, "H–O, forming": 1.11, "Hf–N, forming": 2.28}, "reaction_energy_with_the_by_product_in_the_gas_eV": {"r²SCAN+rVV10": 0.28, "rev-vdW-DF2": 0.39, "optB88-vdW": 0.29, "HSE06-D3(BJ)": 0.1, "ωB97M-V": 0.25, "spread": "0.29 eV (104%)"}, "desorption_barrier_of_the_by_product_eV": {"r²SCAN+rVV10": 0.63, "rev-vdW-DF2": 0.58, "optB88-vdW": 0.65, "HSE06-D3(BJ)": 0.58, "ωB97M-V": 0.6, "spread": "0.07 eV (11%)"}, "vibrations": "calculated", "log10_prefactor_per_second_at_400_C": 13.3}, "other_reactions": [{"equation": "aniline → aniline*, which only swaps a proton with the face", "doubts": ["Some of these results are doubtful; see the notes after them."], "r²SCAN+rVV10": {"reaction_energy_eV": -1.37}, "notes_on_the_results": {"doubts": ["At 400 °C its product mostly falls back.", "Its saddle is very loose, or another motion's.", "Bonds other than its own changed too, and the energies include that.", "Its product is the whole molecule again, so its energy is no scission's, and its rate is only that of the swap."]}}]}}, "inhibitor_layers": {"oxidised Mo": {"form": "a layer of C₆H₆N from aniline, held by N–Mo bonds, in place of some of the face's OH (aniline + OH* → C₆H₆N* + H₂O)", "doubts": ["Some of these results are doubtful; see the notes after them."], "molecules_in_the_cell": 4, "molecules_per_nm2": 2.7, "height_Å": 3.8, "bonds_to_the_face": {"N–Mo": {"mean_Å": 2.06}}, "hydrogen_bonds": {"its N–H to the face's O": {"for_each_molecule": 0.5, "mean_Å": 2.07}}, "share_of_the_face_hidden_from_above": 0.7, "widest_opening_from_above_Å": 3.8, "widest_opening_with_one_missing_Å": 5.6, "face's_protons_left_in_the_cell": {"O–H": 2}, "energy_of_adding_the_first_eV": {"r²SCAN+rVV10": -0.11, "rev-vdW-DF2": -0.1, "optB88-vdW": -0.19, "HSE06-D3(BJ)": -0.26, "spread": "0.16 eV (145%)"}, "loss_by_heat": {"equation": "C₆H₆N* + H* → aniline", "doubts": ["The step C₆H₆N* + H* → aniline uses up a cell's 2 remaining acidic H, so by itself it can take at most 2 of its 4 molecules, and only thins the layer.", "Some of these results are doubtful; see the notes after them."], "reaction_energy_with_the_by_product_in_the_gas_eV": {"r²SCAN+rVV10": 0.67, "rev-vdW-DF2": 0.75, "optB88-vdW": 0.93, "HSE06-D3(BJ)": 0.5, "spread": "0.43 eV (64%)"}, "vibrations": "calculated and estimated", "log10_rate_per_molecule_per_second": {"r²SCAN+rVV10": [6.9, 8.4, 9.3], "rev-vdW-DF2": [7.8, 9.0, 9.9], "optB88-vdW": [7.2, 8.6, 9.5], "HSE06-D3(BJ)": [4.6, 6.6, 7.9], "spread": [3.2, 2.4, 2.0]}, "notes_on_the_results": {"doubts": ["A constrained structure stands in for its transition state, so its rate is rough.", "D3's coefficients for Mo switch near these structures, by a step of about 0.18 eV for each such atom, so HSE06-D3(BJ)'s values are less sure."]}}, "loss_by_H₂": {"equation": "C₆H₆N* + H₂ → aniline + H*", "doubts": ["Some of these results are doubtful; see the notes after them."], "reaction_energy_with_the_by_product_in_the_gas_eV": {"r²SCAN+rVV10": 1.18, "rev-vdW-DF2": 1.18, "optB88-vdW": 1.42, "HSE06-D3(BJ)": 1.04, "spread": "0.38 eV (32%)"}, "vibrations": "calculated", "log10_rate_per_molecule_per_second": {"r²SCAN+rVV10": [-13.9, -10.0, -7.5], "rev-vdW-DF2": [-13.9, -10.0, -7.5], "optB88-vdW": [-14.1, -10.1, -7.6], "HSE06-D3(BJ)": [-15.5, -11.2, -8.5], "spread": [1.6, 1.0]}, "notes_on_the_results": {"doubts": ["Another proposed path, which might be lower, came to nothing in DFT.", "D3's coefficients for Mo switch near these structures, by a step of about 0.18 eV for each such atom, so HSE06-D3(BJ)'s values are less sure."]}}, "notes_on_the_results": {"doubts": ["By r²SCAN+rVV10 this form wouldn't be taken up in 100 s at 100 Pa and then stay for a second, between 100 and 300 °C, so the layer may not form.", "D3's coefficients for Mo switch near these structures, by a step of about 0.18 eV for each such atom, so HSE06-D3(BJ)'s values are less sure."]}}, "HfO₂": {"form": "a layer of C₆H₆N from aniline, held by N–Hf bonds, in place of some of the face's OH (aniline + OH* → C₆H₆N* + H₂O)", "molecules_in_the_cell": 5, "molecules_per_nm2": 4.2, "height_Å": 4.2, "bonds_to_the_face": {"N–Hf": {"for_each_molecule": 1.6, "mean_Å": 2.26}}, "share_of_the_face_hidden_from_above": 0.95, "widest_opening_with_one_missing_Å": 2.3, "face's_protons_left_in_the_cell": {"O–H": 3}, "energy_of_adding_the_first_eV": {"r²SCAN+rVV10": 0.23, "rev-vdW-DF2": 0.34, "optB88-vdW": 0.24, "HSE06-D3(BJ)": 0.04, "ωB97M-V": 0.19, "spread": "0.30 eV (130%)"}, "loss_by_heat": {"equation": "C₆H₆N* + H* → aniline", "doubts": ["Some of these results are doubtful; see the notes after them."], "reaction_energy_with_the_by_product_in_the_gas_eV": {"r²SCAN+rVV10": 1.11, "rev-vdW-DF2": 0.84, "optB88-vdW": 1.06, "HSE06-D3(BJ)": 1.26, "ωB97M-V": 1.13, "spread": "0.42 eV (38%)"}, "vibrations": "calculated and estimated", "log10_rate_per_molecule_per_second": {"r²SCAN+rVV10": [4.8, 7.6, 9.0], "rev-vdW-DF2": [6.7, 8.4, 9.4], "optB88-vdW": [4.2, 7.2, 9.0], "HSE06-D3(BJ)": [3.6, 6.8, 8.6], "ωB97M-V": [3.7, 6.9, 8.7], "spread": [3.1, 1.6, 0.8]}, "notes_on_the_results": {"doubts": ["A stretch of its way has no located saddle, and a higher one may lie there.", "Its top has no imaginary vibration among the atoms that were moved, so it's very flat, or needs more of the face to move.", "The layer is crowded, in that its weakest molecule gains 0.5 eV less than a lone one in r²SCAN+rVV10. Any one molecule's loss can relieve that, so a fast loss may only thin the layer."]}}, "loss_by_H₂": {"equation": "C₆H₆N* + H₂ → aniline + H*", "doubts": ["Some of these results are doubtful; see the notes after them."], "reaction_energy_with_the_by_product_in_the_gas_eV": {"r²SCAN+rVV10": 1.56, "rev-vdW-DF2": 1.39, "optB88-vdW": 1.67, "HSE06-D3(BJ)": 1.59, "ωB97M-V": 1.56, "spread": "0.28 eV (18%)"}, "vibrations": "calculated", "log10_rate_per_molecule_per_second": {"r²SCAN+rVV10": [-6.9, -4.4, -3.0], "rev-vdW-DF2": [-6.7, -4.5, -3.0], "optB88-vdW": [-7.7, -4.7, -3.2], "HSE06-D3(BJ)": [-6.9, -4.2, -2.8], "ωB97M-V": [-7.1, -4.7, -3.2], "spread": [1.0, 0.5, 0.4]}, "notes_on_the_results": {"doubts": ["A path with a saddle 0.15 eV lower was passed over, for its poorer product or its other stages.", "The layer is crowded, in that its weakest molecule gains 0.5 eV less than a lone one in r²SCAN+rVV10. Any one molecule's loss can relieve that, so a fast loss may only thin the layer."]}}, "notes_on_the_results": {"doubts": ["At 200 °C, with the inhibitor at 100 Pa and what it gives off at 0.1 Pa, this layer's free energy is about 1.2 eV a cell above that of the clean face, by r²SCAN+rVV10 and a lone molecule's thermal terms. So it would fill only with more of the inhibitor, or less of that gas."]}}}, "precursor_on_a_full_layer": {"oxidised Mo": {"note": "These take the layer as given, though r²SCAN+rVV10 doesn't show it to stay at 250 or 400 or 550 °C.", "cell": "1.46 nm², with 149 atoms in the slab and its layer, 1×1 k-points and a cutoff of 540 eV", "doubts": ["Some of these results are doubtful; see the notes after them."], "not_searched": ["The clean face's reaction O–H* + MoO₂Cl₂ → O–MoOCl₂(OH)* wasn't searched here.", "The clean face's reaction MoO₂Cl₂ → MoO₂Cl* + Cl* wasn't searched here."], "whole_molecule": {"held_by": "bonding of its Mo to the face's O", "shortest_distances_Å": {"its Mo to the face's O": 2.25}, "height_of_its_Mo_above_the_undisturbed_layer's_highest_heavy_atom_Å": -3.3, "bader_charge_of_the_bound_molecule_e": -0.08, "binding_energy_eV": {"r²SCAN+rVV10": -0.9, "rev-vdW-DF2": -0.67, "optB88-vdW": -0.98, "HSE06-D3(BJ)": -0.87, "spread": "0.31 eV (34%)"}, "vibrations": "estimated", "desorption": {"log10_prefactor_per_second_at_400_C": 18.1, "log10_rate_constant_per_second": {"r²SCAN+rVV10": [10.3, 12.0, 13.1], "rev-vdW-DF2": [12.5, "at once", "at once"], "optB88-vdW": [9.5, 11.4, 12.6], "HSE06-D3(BJ)": [10.5, 12.2, "at once"], "spread": [3.0, null, null]}}}, "other_reactions": [{"equation": "[C₆H₆N]* + MoO₂Cl₂ → Cl* + [C₆H₆N]MoO₂Cl, where the inhibitor's group is in square brackets", "doubts": ["Some of these results are doubtful; see the notes after them."], "r²SCAN+rVV10": {"reaction_energy_with_the_by_product_in_the_gas_eV": 0.43}, "notes_on_the_results": {"doubts": ["Its saddle wasn't followed down to the reactants and the products.", "Other bonds changed too, or an inhibitor was pushed up, and the energies include that."]}}], "notes_on_the_results": {"doubts": ["D3's coefficients for Mo switch near these structures, by a step of about 0.18 eV for each such atom, so HSE06-D3(BJ)'s values are less sure."]}}, "HfO₂": {"note": "These take the layer as given, though r²SCAN+rVV10 doesn't show it to stay at 250 or 400 or 550 °C.", "cell": "1.19 nm², with 160 atoms in the slab and its layer, 1×1 k-points and a cutoff of 540 eV", "doubts": ["Some of these results are doubtful; see the notes after them."], "not_searched": ["The clean face's reaction O–H* + MoO₂Cl₂ → O–MoOCl₂(OH)* wasn't searched here."], "whole_molecule": {"held_by": "hydrogen bonding of its O to an inhibitor's H", "shortest_distances_Å": {"its O to an inhibitor's H": 2.2}, "height_of_its_Mo_above_the_undisturbed_layer's_highest_heavy_atom_Å": -0.7, "bader_charge_of_the_bound_molecule_e": -0.09, "binding_energy_eV": {"r²SCAN+rVV10": -0.51, "rev-vdW-DF2": -0.35, "optB88-vdW": -0.58, "HSE06-D3(BJ)": -0.58, "spread": "0.23 eV (45%)"}, "vibrations": "estimated", "desorption": {"log10_rate_constant_per_second": {"r²SCAN+rVV10": [12.8, "at once", "at once"], "rev-vdW-DF2": ["at once", "at once", "at once"], "optB88-vdW": [12.2, "at once", "at once"], "HSE06-D3(BJ)": [12.2, "at once", "at once"]}}}, "fastest_reaction_by_r²SCAN+rVV10_at_400_C": {"doubts": ["Some of these results are doubtful; see the notes after them."], "sort": "exchange of its Cl with the face's O–H", "lengths_at_its_top_Å": {"O–H, parting": 1.41, "H–Cl, forming": 1.42, "Mo–O, forming": 1.82}, "reaction_energy_with_the_by_product_in_the_gas_eV": {"r²SCAN+rVV10": 0.06, "rev-vdW-DF2": 0.25, "optB88-vdW": 0.05, "HSE06-D3(BJ)": 0.14, "spread": "0.20 eV"}, "vibrations": "calculated and from the clean face and estimated", "log10_prefactor_per_second_at_400_C": 10.7, "notes_on_the_results": {"doubts": ["Its saddle wasn't followed down to the reactants and the products.", "In the learned potential its products didn't keep the equation's bonds while they lay together on the surface, so only their energy apart is given.", "Other bonds changed too, or an inhibitor was pushed up, and the energies include that."]}}, "other_reactions": [{"doubts": ["Some of these results are doubtful; see the notes after them."], "notes_on_the_results": {"doubts": ["At 400 °C its product mostly falls back.", "Its saddle wasn't followed down to the reactants and the products."]}}, {"doubts": ["Some of these results are doubtful; see the notes after them."], "r²SCAN+rVV10": {"reaction_energy_with_the_by_product_in_the_gas_eV": -0.16}, "notes_on_the_results": {"doubts": ["Its saddle wasn't followed down to the reactants and the products.", "Its saddle is so flat that the precursor's and the reacting atoms' vibrations show no unstable mode, so it may be only a shoulder.", "Other bonds changed too, or an inhibitor was pushed up, and the energies include that."]}}], "notes_on_the_results": {"doubts": ["D3's coefficients for Mo switch near these structures, by a step of about 0.15 eV for each such atom, so HSE06-D3(BJ)'s values are less sure."]}}}, "precursor_on_a_layer_with_one_molecule_missing": {"oxidised Mo": {"note": "These take the layer as given, though r²SCAN+rVV10 doesn't show it to stay at 250 or 400 or 550 °C.", "cell": "1.46 nm², with 138 atoms in the slab and its layer, 1×1 k-points and a cutoff of 540 eV", "doubts": ["Some of these results are doubtful; see the notes after them."], "not_searched": ["The clean face's reaction O–H* + MoO₂Cl₂ → O–MoOCl₂(OH)* wasn't searched here.", "The clean face's reaction MoO₂Cl₂ → MoO₂Cl* + Cl* wasn't searched here."], "whole_molecule": {"held_by": "bonding of its Mo to the face's O and hydrogen bonding of its O to the face's H", "shortest_distances_Å": {"its O to the face's H": 1.76, "its Mo to the face's O": 2.12}, "height_of_its_Mo_above_the_undisturbed_layer's_highest_heavy_atom_Å": -2.8, "bader_charge_of_the_bound_molecule_e": -0.09, "binding_energy_eV": {"r²SCAN+rVV10": -1.09, "rev-vdW-DF2": -0.87, "optB88-vdW": -1.14, "HSE06-D3(BJ)": -1.13, "spread": "0.27 eV (25%)"}, "vibrations": "estimated", "desorption": {"log10_prefactor_per_second_at_400_C": 17.3, "log10_rate_constant_per_second": {"r²SCAN+rVV10": [6.7, 9.1, 10.6], "rev-vdW-DF2": [8.9, 10.8, 11.9], "optB88-vdW": [6.3, 8.8, 10.3], "HSE06-D3(BJ)": [6.4, 8.9, 10.4], "spread": [2.6, 2.0, 1.6]}}}, "other_reactions": [{"equation": "O–H* + MoO₂Cl₂ → O–MoO₂Cl* + HCl", "r²SCAN+rVV10": {"reaction_energy_with_the_by_product_in_the_gas_eV": 0.12}}], "notes_on_the_results": {"doubts": ["D3's coefficients for Mo switch near these structures, by a step of about 0.18 eV for each such atom, so HSE06-D3(BJ)'s values are less sure."]}}, "HfO₂": {"note": "These take the layer as given, though r²SCAN+rVV10 doesn't show it to stay at 250 or 400 or 550 °C.", "cell": "1.19 nm², with 149 atoms in the slab and its layer, 1×1 k-points and a cutoff of 540 eV", "doubts": ["Some of these results are doubtful; see the notes after them."], "not_searched": ["The clean face's reaction O–H* + MoO₂Cl₂ → O–MoOCl₂(OH)* wasn't searched here.", "The products of scission of its Mo–Cl bond were only the bound precursor, with a bridging ligand."], "whole_molecule": {"held_by": "bonding of its Mo to the face's O, bonding of its O to the face's Hf and bonding of its Cl to the face's Hf", "shortest_distances_Å": {"its Mo to the face's O": 2.04, "its O to the face's Hf": 2.38}, "height_of_its_Mo_above_the_undisturbed_layer's_highest_heavy_atom_Å": -4.0, "bader_charge_of_the_bound_molecule_e": -0.22, "binding_energy_eV": {"r²SCAN+rVV10": -1.29, "rev-vdW-DF2": -0.87, "optB88-vdW": -1.14, "HSE06-D3(BJ)": -1.29, "spread": "0.42 eV (33%)"}, "vibrations": "estimated", "desorption": {"log10_prefactor_per_second_at_400_C": 18.3, "log10_rate_constant_per_second": {"r²SCAN+rVV10": [6.0, 8.7, 10.5], "rev-vdW-DF2": [10.0, 11.9, 13.0], "optB88-vdW": [7.4, 9.8, 11.4], "HSE06-D3(BJ)": [6.0, 8.8, 10.5], "spread": [4.0, 3.2]}}}, "fastest_reaction_by_r²SCAN+rVV10_at_400_C": {"doubts": ["Some of these results are doubtful; see the notes after them."], "sort": "exchange of its Cl with the face's O–H", "lengths_at_its_top_Å": {"O–H, parting": 1.4, "H–Cl, forming": 1.44, "Mo–O, forming": 1.89}, "reaction_energy_with_the_by_product_in_the_gas_eV": {"r²SCAN+rVV10": -0.41, "rev-vdW-DF2": -0.22, "optB88-vdW": -0.4, "HSE06-D3(BJ)": -0.64, "spread": "0.42 eV (102%)"}, "vibrations": "calculated and from the clean face and estimated", "log10_prefactor_per_second_at_400_C": 13.2, "notes_on_the_results": {"doubts": ["Its own way in had a hump, which isn't counted, since in the learned potential another pose gets to the face more easily. No path between the two was searched.", "In DFT its products didn't keep the equation's bonds while they lay together on the surface, so only their energy apart is given.", "Other bonds changed too, or an inhibitor was pushed up, and the energies include that."]}}, "notes_on_the_results": {"doubts": ["Other bonds changed too, or an inhibitor was pushed up, and the energies include that.", "D3's coefficients for Mo switch near these structures, by a step of about 0.14 eV for each such atom, so HSE06-D3(BJ)'s values are less sure."]}}}}